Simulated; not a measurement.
{"formula": "Al2SiTe", "space_group": "I-42d", "property": "point defect", "of": {"defect": "F on Te's site"}, "method": {"name": "r²SCAN+rVV10 supercell at one k-point, searched from several starting structures in PBEsol, corrected for its size, and set against HSE06's band edges", "program": "VASP 6.6.1, with our DFT code for the band edges and the permittivity, and pydefect 0.10.1 for the correction"}, "notes": ["Charges from +1 to −1 were calculated, in a supercell of 48 atoms whose images lie 11.1 Å apart. There, at one mean-value k-point, away from Γ, VASP relaxed eleven defect structures with PBEsol, and then, with r²SCAN+rVV10, the best at each charge that the defect held. A relaxation stops, often at its first step in the second functional, once it is predicted to gain under 4 meV more in the first or 8 meV in the second, and that gain is counted. One that runs out of steps may have up to 50 meV left. The size correction (after Kumagai and Oba) uses a static permittivity of 11.5 to 12.1 by axis.", "F₂ is taken as no richer than at 1000 K and 1 bar, and all else is at 0 K.", "Only the nearest neighbours are listed, so longer bonds may be left out.", "The remaining notes are on the crystal's structure and ground state.", "The gap in r²SCAN+rVV10 is typically 20 to 30% too narrow, by our tests.", "With spin–orbit coupling a gap in r²SCAN+rVV10 is usually too narrow, so it needn't be nearer the real one than the gap without."], "caution": "Some of these results are doubtful; see the notes after them.", "values": {"host_band_gap_eV": 1.58, "stable_charges": [1, -1], "further_charges_may_be_stable": true, "transition_levels": [{"charges": "+1/-1", "above_valence_band_eV": 1.01, "below_conduction_band_eV": 0.57}], "formation_energy_with_fermi_level_at_valence_band_top_eV": {"+1": 2.03, "0": 3.11, "-1": 4.05}, "formation_energy_with_fermi_level_in_mid_gap_eV": 2.82, "growth_for_these_energies": {"favours_the_defect": "most", "chemical_potentials_from_elements_at_0_K_eV": {"F": -5.21, "Te": -0.88}, "in_equilibrium_with": ["the phases into which the crystal would decompose, in its place", "elemental Al", "solid Al₇Te₁₀ from the Materials Project", "solid AlF₃ from the Materials Project"]}, "capture_of_a_carrier": {"charge_before": -1, "captures": "hole", "zero_phonon_line_eV": 0.94, "relaxation_energy_eV": 0.62, "mean_phonon_energy_meV": 13, "huang_rhys_factor": 48.6, "classical_barrier_to_nonradiative_capture_eV": 0.04, "emission_peak_if_radiative_eV": null, "emission_width_at_300_K_eV": null}}, "structure": {"cell": {"a": 5.941, "c": 11.883}, "sites": [["Al", "8d", 0.2047, 0.25, 0.125], ["Si", "4a", 0, 0, 0], ["Te", "4b", 0, 0, 0.5]], "relaxed_in": "r²SCAN+rVV10", "starting_structure": "a calculated one from the Alexandria database"}, "ground_state": {"method": "r²SCAN+rVV10", "program": "our DFT code", "energy_above_hull_meV_per_atom": 41, "magnetic_order": "none"}, "notes_on_the_results": {"notes": ["Aligned by the mean electrostatic potential, HSE06's valence-band top lies 0.24 eV below r²SCAN+rVV10's, and its conduction-band bottom 0.11 eV above r²SCAN+rVV10's, whose gap is 1.22 eV with the supercell's settings. These values leave out spin–orbit coupling, which narrows the ground state's gap by 0.12 eV. Unless it is said below, a deep level stays put while those edges move, so its depth changes by that edge's shift.", "The level (+1/−1) takes more than one electron at once, but there the charge 0 lies 0.07 eV higher, so near that a negative U isn't shown.", "At a charge of +1, it has 2 Al at 1.91 Å, where Te had 4 Al at 2.74 Å (of which 2 Al are now 3.89 to 3.94 Å away), and lies 1.1 Å off the site. At a charge of −1, it has 2 Al at 1.89 Å, where Te had 4 Al at 2.74 Å (of which 2 Al are now 3.28 to 3.41 Å away), and lies 1.3 Å off the site, and 2 Al atoms have moved 0.6 to 0.8 Å towards the defect's site.", "These energies put the crystal 41 meV per atom above its competing phases of other formulas, so it is taken as level with them, which narrows the chemical potentials' range or fixes them.", "At a charge of −1 the defect can capture a hole from the valence-band top, which frees 0.94 eV. The atoms then move, by 6.6 amu^½ Å in mass-weighted distance, and give 0.62 eV to phonons, so the emission peaks at 0.32 eV. Of that relaxation, 0.03 eV is the correction for the cell's size, mostly for the ions' polarisation beyond it. The motion and its forces are only those within the cell. By the forces that set off that motion, the phonons' mean energy is 13 meV, and so the Huang–Rhys factor is 49. That makes the band 0.21 eV wide at half its height in the cold, and 0.43 eV at 300 K. The two states' parabolas cross 0.04 eV up, which is the classical barrier to capture without light. Any error in HSE06's gap passes into these energies. This capture is at the level (0/−1), 0.94 eV above the valence-band top and 0.64 eV below the conduction-band bottom. That isn't among the levels above, since the state at a charge of 0 misses being stable by 0.07 eV where it comes nearest. In that state, with one unpaired electron and 49% of the atoms' spin on two Al, it has 2 Al at 1.89 Å, where Te had 4 Al at 2.74 Å (of which 2 Al are now 3.62 Å away), and lies 1.1 Å off the site. Stiff modes rule the phonons' mean energy, so the Huang–Rhys factor is a lower bound. By these energies so much of what the capture frees goes to phonons that it would hardly give light, so its peak and width are only for information. In our tests in GaN, this method's emission peaks were 0.15 to 0.9 eV too low."], "on_the_method": {"known_error": "Twenty donors' levels were 0.15 eV from measured ones on average, but the seven deeper than 0.1 eV were 0.4 off and the worst 1.4; formation energies were 0.5 eV off for Schottky and Frenkel pairs, nearly all in halides, and a like calculation of neutral oxygen vacancies was 0.8 eV off."}}, "run_times": {"this_property": ["Our DFT code, r²SCAN single point, 2 runs (8 atoms): 4 s (75 k-points) and 9 s (200 k-points) on 4 vCPUs.", "Our DFT code, r²SCAN single point with band energies, 3 runs (8 atoms, 75 k-points): from 5 s (bands at 6 k-points) to 8 s (bands at 22 k-points) on 4 vCPUs, summing to 20 s.", "Our DFT code, HSE06 single point with band energies (8 atoms, 75 k-points, bands at 3 k-points): 58 s on 16 vCPUs (AMD EPYC).", "Our DFT code, r²SCAN single point with band energies (8 atoms, 5×5×5 k-mesh, bands at 4 k-points): 7 s on 4 vCPUs (AMD EPYC).", "Our DFT code, r²SCAN DFPT Γ-point phonons, permittivity and Born charges with their ground state (8 atoms, 147 k-points, 8×8×8 k-mesh for the density and further k-points of its own for the field's response): 28 s on 16 vCPUs (AMD EPYC).", "pydefect, finite-size charge corrections, 11 runs: 2 to 3 s each on 4 vCPUs, summing to 24 s.", "Its runs, timed or not, include those on the perfect crystal, and any on an element, but not those behind its hull of competing phases."]}}